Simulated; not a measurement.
{"formula": "GaRuO4", "space_group": "P2_1/c", "property": "effective masses", "method": {"name": "r²SCAN without spin–orbit coupling or phonons, as the bare bands' conductivity masses, averaged over each edge's carriers at 300 K", "program": "The DFT code and BoltzTraP2 26.3.1"}, "notes": ["A carrier's mass is the harmonic mean over directions.", "The distance to the next band is the least at one k-point, among the states within 0.1 eV of the edge.", "The moments are held in their order, which a real crystal may have lost at 300 K. Another order, even of nearly the same energy, can halve or double a heavy mass.", "The remaining notes are on the crystal's structure and ground state.", "r²SCAN can choose the wrong magnetic order, or give one to a crystal that really has none."], "caution": "Some of these results are doubtful; see the notes after them.", "structure": {"cell": {"a": 5.458, "b": 4.538, "c": 5.451, "beta": 113.33}, "sites": [["Ga", "2a", 0, 0, 0], ["Ru", "2d", 0.5, 0, 0.5], ["O", "4e", 0.1586, 0.193, 0.3537], ["O", "4e", 0.3502, 0.7015, 0.6594]], "relaxed_in": "r²SCAN", "starting_structure": "a calculated one from the Alexandria database"}, "values": {"electron_mass_mₑ": 2.5, "electron_masses_by_direction_mₑ": {"at 11° from the normal to the bc plane": 1.2, "along b": 4.8, "at 11° from c": 5.1}, "electron_density_of_states_mass_mₑ": 7.1, "effective_density_of_conduction_states_at_300_K_per_cm3": 4.7e+20, "distance_to_the_next_conduction_band_of_its_spin_eV": 0.0, "hole_mass_mₑ": 3.2, "hole_masses_by_direction_mₑ": {"along b": 1.9, "at 12° from a": 4.2, "at 12° from the normal to the ab plane": 5.7}, "hole_density_of_states_mass_mₑ": 11, "effective_density_of_valence_states_at_300_K_per_cm3": 8.6e+20, "distance_to_the_next_valence_band_of_its_spin_eV": 0.0}, "ground_state": {"method": "r²SCAN", "program": "dft", "energy_above_hull_meV_per_atom": 5, "magnetic_order": "antiferromagnetic"}, "notes_on_the_results": {"notes": ["Two bands of one spin meet at the valence top.", "The gap of these bands, 0.47 eV, is well under HSE06's, 1.71, but HSE06 can overstate the gaps of such compounds, so either may be the nearer.", "The real crystal may be a metal, without these band edges.", "The magnetic cell is twice as large as the crystal's primitive cell. That folds the bands, so the next band can be the same one, brought from another wavevector.", "The remaining notes are on the crystal's structure and ground state.", "Without a U, the gap in r²SCAN of a compound with moments on an open d shell can be several times too narrow.", "The ground state leaves out spin–orbit coupling, which is strong on Ru, and can change or remove the moments, and with them the order and any gap."], "on_the_method": {"known_error": "We have no test on magnets or on bands as narrow as its holes', whose masses depend strongly on the functional, and whose real carriers often hop as small polarons."}}, "run_times": {"this_property": ["r²SCAN single point with band energies, 7 runs (24 atoms, 168 k-points, spin-polarised): from 34 s (bands at 1 k-point) to 99 s (bands at 278 k-points) on 16 vCPUs, summing to 8.5 min.", "BoltzTraP2, band interpolation and Boltzmann transport (24 atoms, 12 bands, 637 irreducible k-points): 35 s on 4 vCPUs (AMD EPYC).", "Together these used 2.3 vCPU-hours."]}}